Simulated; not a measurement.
{"formula": "AgSbS2", "space_group": "C2/c", "property": "point defect", "of": {"defect": "Sb on Ag's site", "site": ["Ag", "4e", 0, 0.4918, 0.25]}, "method": {"name": "r²SCAN supercell at one k-point, searched from several starting structures in PBEsol, corrected for its size, and set against HSE06's band edges", "program": "VASP 6.6.1, with our DFT code for the band edges and the permittivity, and pydefect 0.10.1 for the correction", "known_error": "This sort of defect wasn't checked systematically, but donors' levels deeper than 0.1 eV were 0.4 eV from measured ones on average, and anion vacancies' 0.6 eV; formation energies were 0.5 eV off for Schottky and Frenkel pairs, nearly all in halides, and a like calculation of neutral oxygen vacancies was 0.8 eV off."}, "notes": ["The remaining notes are on the crystal's structure and ground state.", "r²SCAN puts Cu's and Ag's filled d levels too high, so such a compound's gap is typically 0.6 to 1.1 eV too narrow, and can close."], "caution": "Some of these results are doubtful; see the notes after them.", "values": {"host_band_gap_eV": 2.12, "stable_charges": [2, 0, -1, -2], "transition_levels": [{"charges": "+2/0", "above_valence_band_eV": 1.08, "below_conduction_band_eV": 1.04}, {"charges": "0/-1", "above_valence_band_eV": 1.64, "below_conduction_band_eV": 0.48}, {"charges": "-1/-2", "above_valence_band_eV": 1.65, "below_conduction_band_eV": 0.47}], "formation_energy_with_fermi_level_at_valence_band_top_eV": {"+2": -0.84, "+1": 0.36, "0": 1.32, "-1": 2.96, "-2": 4.61}, "formation_energy_with_fermi_level_in_mid_gap_eV": 1.28, "growth_for_these_energies": {"favours_the_defect": "most", "chemical_potentials_from_elements_at_0_K_eV": {"Sb": 0.0, "Ag": -0.04}, "in_equilibrium_with": ["elemental Sb", "solid Sb₂S₃ from the Materials Project"]}, "opposite_growth": {"chemical_potentials_from_elements_at_0_K_eV": {"Sb": -0.82, "Ag": -0.24}, "in_equilibrium_with": ["elemental S", "solid Ag₃SbS₃ from the Materials Project"], "adds_to_formation_energy_eV": 0.62}, "unpaired_electrons": {"+2": 0, "0": 0, "-1": 1, "-2": 0}, "capture_of_a_carrier": {"charge_before": 1, "captures": "electron", "zero_phonon_line_eV": 1.16, "relaxation_energy_eV": 0.81, "mean_phonon_energy_meV": 10, "huang_rhys_factor": 82.4, "classical_barrier_to_nonradiative_capture_eV": 0.04, "emission_peak_if_radiative_eV": null, "emission_width_at_300_K_eV": null}}, "structure": {"cell": {"a": 12.796, "b": 4.627, "c": 13.274, "beta": 98.65}, "sites": [["Ag", "4a", 0, 0, 0], ["Ag", "4e", 0, 0.4918, 0.25], ["Sb", "8f", 0.2451, 0.0244, 0.8722], ["S", "8f", 0.1087, 0.3075, 0.4142], ["S", "8f", 0.1439, 0.1522, 0.699]], "relaxed_in": "r²SCAN", "starting_structure": "a measured one from the Crystallography Open Database"}, "ground_state": {"method": "r²SCAN", "program": "our DFT code", "energy_above_hull_meV_per_atom": 0, "magnetic_order": "none"}, "notes_on_the_results": {"notes": ["Charges from +4 to −2 were calculated, in a supercell of 80 atoms whose images lie 12.8 Å apart. There, at one mean-value k-point, away from Γ, VASP relaxed 25 defect structures with PBEsol, and then, with r²SCAN, the best at each charge that the defect held. A relaxation stops, often at its first step in the second functional, once it is predicted to gain under 4 meV more in the first or 8 meV in the second, and that gain is counted. One that runs out of steps may have up to 50 meV left. The size correction (after Kumagai and Oba) uses a static permittivity of 11 to 21 by axis. Of two sites it is on the one that is lowest at a charge of +4, by 0.04 eV in PBEsol. Its other charges were started only there, and on another site its levels may differ.", "Aligned by the mean electrostatic potential, HSE06's valence-band top lies 0.39 eV below r²SCAN's, and its conduction-band bottom 0.14 eV above r²SCAN's, whose gap is 1.59 eV with the supercell's settings. These values leave out spin–orbit coupling, which narrows the ground state's gap by 0.03 eV. Unless it is said below, a deep level stays put while those edges move, so its depth changes by that edge's shift.", "The level (+2/0) takes more than one electron at once (negative U), and there the charge +1 lies 0.12 eV higher.", "At a charge of +2, it has 4 S at 2.58 to 2.72 Å, where Ag had 4 S at 2.55 to 2.63 Å, and lies 0.4 Å off the site. At a charge of 0, it has 3 S at 2.52 to 2.92 Å and 1 Sb at 3.04 Å, where Ag had 4 S at 2.55 to 2.63 Å (of which 1 S is now 3.36 Å away), and lies 0.7 Å off the site, and one S atom has moved 0.9 Å off its site. At a charge of −1, with one unpaired electron and 44% of the atoms' spin on one Sb, it has 1 S at 2.45 Å, 1 Sb at 2.90 Å and 1 Ag at 2.96 Å, where Ag had 4 S at 2.55 to 2.63 Å (of which 3 S are now 3.10 to 3.48 Å away), and lies 1.3 Å off the site, and one S atom has moved 1.1 Å off its site. At a charge of −2, it has 2 S at 2.53 to 3.06 Å and 2 Ag at 2.73 to 2.80 Å, where Ag had 4 S at 2.55 to 2.63 Å (of which 2 S are now 3.52 to 3.86 Å away), and lies 1.4 Å off the site, and one S atom has moved 1.3 Å away from the defect's site.", "At a charge of +1 the defect can capture an electron from the conduction-band bottom, which frees 1.16 eV. The atoms then move, by 15.5 amu^½ Å in mass-weighted distance, and give 0.81 eV to phonons, so the emission peaks at 0.35 eV. Of that relaxation, 0.08 eV is the correction for the cell's size, mostly for the ions' polarisation beyond it. The motion and its forces are only those within the cell. By the forces that set off that motion, the phonons' mean energy is 10 meV, and so the Huang–Rhys factor is 82. That makes the band 0.21 eV wide at half its height in the cold, and 0.49 eV at 300 K. The two states' parabolas cross 0.04 eV up, which is the classical barrier to capture without light. Any error in HSE06's gap passes into these energies. This capture is at the level (+1/0), 0.96 eV above the valence-band top and 1.16 eV below the conduction-band bottom. That isn't among the levels above, since the state at a charge of +1 misses being stable by 0.12 eV where it comes nearest. In that state, with one unpaired electron and 53% of the atoms' spin on one Sb, it has 4 S at 2.58 to 3.10 Å, where Ag had 4 S at 2.55 to 2.63 Å (of which 1 S is now 3.16 Å away), and lies 0.6 Å off the site. Stiff modes rule the phonons' mean energy, so the Huang–Rhys factor is a lower bound. By these energies so much of what the capture frees goes to phonons that it would hardly give light, so its peak and width are only for information. In our tests in GaN, this method's emission peaks were 0.15 to 0.9 eV too low.", "At a charge of −2 at least one starting structure didn't settle, or rearranged the whole cell, and is left out.", "With the Fermi level less than 0.42 eV above the valence-band top its energy is below zero, so it would form until it had pushed the Fermi level back.", "The charge −1 is stable by only 0.01 eV, which is within this method's error, so it may not be stable at all. Places off the site weren't searched at a charge of +4, and so small an ion may lie lower at one. Only the nearest neighbours are listed, so longer bonds may be left out.", "The remaining notes are on the crystal's structure and ground state.", "Learned potentials relaxed some other structures of this formula and put them higher, and DFT didn't calculate them, so one may still be lower."]}, "run_times": {"this_property": ["Our DFT code, r²SCAN single point (16 atoms, 30 k-points): 12 s on 4 vCPUs (AMD EPYC).", "Our DFT code, HSE06 single point with band energies (16 atoms, 30 k-points, bands at 4 k-points): 2.3 min on 16 vCPUs (AMD EPYC).", "Our DFT code, r²SCAN single point with band energies (16 atoms, 60 k-points, bands at 4 k-points): 20 s on 4 vCPUs (AMD EPYC).", "Our DFT code, r²SCAN DFPT Γ-point phonons, permittivity and Born charges with their ground state (16 atoms, 40 k-points, further k-points of its own for the field's response): 3.3 min on 16 vCPUs (AMD EPYC).", "pydefect, finite-size charge corrections, 25 runs: 2 to 3 s each on 4 vCPUs, summing to 55 s.", "Its runs, timed or not, include those on the perfect crystal, and any on an element, but not those behind its hull of competing phases."]}}